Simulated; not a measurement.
{"formula": "Ag2GaAlO4", "space_group": "P-3m1", "property": "core-level binding energy in X-ray photoemission", "of": {"line": "Ag 3d5/2"}, "method": {"name": "HSE06 without the valence electrons' spin–orbit coupling, with a core electron taken out of one atom in a supercell of 72 atoms, and the valence electrons relaxed (ΔSCF)", "program": "dft", "known_error": "In our tests without moments, this calculation in HSE06 put 15 measured lines of elements past Ti too low by 0.4 to 2.8 eV, so only differences between one element's crystals should be set against measurements."}, "notes": ["The hole leaves the supercell charged. The DFT code adds 0.37 eV for its periodic images, with the electrons' permittivity of 5.1 to 5.6 that it gives in r²SCAN.", "Counted from the valence band's top, an energy tells as much of that top as of the atom's charge, and a spectrum that is counted from the Fermi level would lie higher.", "The energies are the calculation's own, with no measured line to set their scale. In the supercell, the DFT code's search for a lower state of the electrons was off. Satellites, vibrations and surfaces are left out.", "The remaining notes are on the crystal's structure and ground state.", "r²SCAN puts Cu's and Ag's filled d levels too high, so such a compound's gap is typically 0.8 to 1.5 eV too narrow, and can close."], "values": {"binding_energy_from_the_valence_band_top_eV": 365.05, "counted_from": "the valence band's top"}, "structure": {"cell": {"a": 2.931, "c": 12.349}, "sites": [["Ag", "2d", "1/3", "2/3", 0.253], ["Ga", "1a", 0, 0, 0], ["Al", "1b", 0, 0, 0.5], ["O", "2d", "1/3", "2/3", 0.0827], ["O", "2d", "1/3", "2/3", 0.4238]], "relaxed_in": "r²SCAN", "starting_structure": "a calculated one from the Open Quantum Materials Database"}, "ground_state": {"method": "r²SCAN", "program": "dft", "energy_above_hull_meV_per_atom": 8, "magnetic_order": "none"}, "notes_on_the_results": {"notes": ["The same calculation in plain r²SCAN gives 367.82 eV. Part of that difference is the core's own, and alike in all of the element's crystals."]}, "run_times": {"this_property": ["HSE06 single point (8 atoms, 162 k-points): 9 s on 16 vCPUs (AMD EPYC).", "r²SCAN DFPT permittivity and Born charges with their ground state (8 atoms, 225 k-points, 225-point k-mesh for the density and further k-points of its own for the field's response): 5 s on 16 vCPUs (AMD EPYC).", "pydefect, image-charge correction: 2 s on 4 vCPUs (Intel Xeon).", "HSE06 ΔSCF core-level binding energy from a ground state and a spin-polarised core-hole run (72 atoms, 18 k-points): 23 min on 32 vCPUs (Intel Xeon).", "r²SCAN single point (8 atoms, 162 k-points): 6 s on 4 vCPUs (AMD EPYC).", "r²SCAN ΔSCF core-level binding energy from a ground state and a spin-polarised core-hole run (72 atoms, 18 k-points): 80 s on 16 vCPUs (AMD EPYC).", "Together these used 13 vCPU-hours."]}}